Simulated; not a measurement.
{"formula": "ZnS", "space_group": "P3m1", "property": "effective masses", "method": {"name": "r²SCAN without spin–orbit coupling or phonons, as the bare bands' conductivity masses, averaged over each edge's carriers at 300 K", "program": "The DFT code and BoltzTraP2 26.3.1", "known_error": "In our tests against HSE06 with spin–orbit coupling, r²SCAN's mean masses were 8% off for the electrons of 12 semiconductors and 13% off for the holes of nine, which were mostly too light."}, "notes": ["A carrier's mass is the harmonic mean over directions.", "The distance to the next band is the least at one k-point, among the states within 0.1 eV of the edge.", "A density-of-states mass gives the effective density of states at 300 K, and can lie under the conductivity mass where a band isn't parabolic.", "Spin–orbit coupling splits a degenerate valence top, and can make the holes' density-of-states mass lighter.", "The remaining notes are on the crystal's structure and ground state.", "The gap in r²SCAN is typically 20 to 30% too narrow, by our tests."], "structure": {"cell": {"a": 3.81, "c": 56.066}, "sites": [["Zn", "1a", 0, 0, 0], ["Zn", "1a", 0, 0, 0.1112], ["Zn", "1a", 0, 0, 0.2223], ["Zn", "1a", 0, 0, 0.3335], ["Zn", "1a", 0, 0, 0.4446], ["Zn", "1a", 0, 0, 0.5558], ["Zn", "1a", 0, 0, 0.667], ["Zn", "1a", 0, 0, 0.8335], ["Zn", "1b", "1/3", "2/3", 0.0556], ["Zn", "1b", "1/3", "2/3", 0.2779], ["Zn", "1b", "1/3", "2/3", 0.5002], ["Zn", "1b", "1/3", "2/3", 0.7225], ["Zn", "1b", "1/3", "2/3", 0.889], ["Zn", "1c", "2/3", "1/3", 0.1667], ["Zn", "1c", "2/3", "1/3", 0.389], ["Zn", "1c", "2/3", "1/3", 0.6114], ["Zn", "1c", "2/3", "1/3", 0.778], ["Zn", "1c", "2/3", "1/3", 0.9445], ["S", "1a", 0, 0, 0.0416], ["S", "1a", 0, 0, 0.1528], ["S", "1a", 0, 0, 0.2639], ["S", "1a", 0, 0, 0.3751], ["S", "1a", 0, 0, 0.4862], ["S", "1a", 0, 0, 0.5974], ["S", "1a", 0, 0, 0.7086], ["S", "1a", 0, 0, 0.8751], ["S", "1b", "1/3", "2/3", 0.0973], ["S", "1b", "1/3", "2/3", 0.3196], ["S", "1b", "1/3", "2/3", 0.5419], ["S", "1b", "1/3", "2/3", 0.7641], ["S", "1b", "1/3", "2/3", 0.9306], ["S", "1c", "2/3", "1/3", 0.2084], ["S", "1c", "2/3", "1/3", 0.4307], ["S", "1c", "2/3", "1/3", 0.6531], ["S", "1c", "2/3", "1/3", 0.8196], ["S", "1c", "2/3", "1/3", 0.9861]], "relaxed_in": "r²SCAN", "starting_structure": "a calculated one from the Materials Project"}, "values": {"electron_mass_mₑ": 0.23, "electron_masses_by_direction_mₑ": {"in the ab plane": 0.21, "along c": 0.29}, "electron_density_of_states_mass_mₑ": 0.2, "effective_density_of_conduction_states_at_300_K_per_cm3": 2.3e+18, "conduction_bottom_at": "Γ", "distance_to_the_next_conduction_band_eV": 0.03, "hole_mass_mₑ": 1.4, "hole_masses_by_direction_mₑ": {"in the ab plane": 1.1, "along c": 2.8}, "hole_density_of_states_mass_mₑ": 1.8, "effective_density_of_valence_states_at_300_K_per_cm3": 6.1e+19, "valence_top_at": "Γ", "distance_to_the_next_valence_band_eV": 0.0}, "measured": ["Measured on ZnS (hexagonal (C6v)): electron mass 0.28 m_e (single crystal).", "Measured on ZnS (wurtzite, P63mc): electron mass 0.28 m_e (in the basal plane).", "Measured on ZnS (wurtzite, P63mc): electron mass 0.28 m_e (along c).", "Measured on ZnS (phase not stated): electron mass 0.28 m_e (at Γ).", "Measured on ZnS (wurtzite, P63mc): electron mass 0.27 m_e (in the basal plane).", "Measured on ZnS (phase not stated): hole mass 0.58 m_e (300 K, zincblende and wurtzite not distinguished).", "Measured on ZnS (P63mc): hole mass 0.49 m_e (in the basal plane, top).", "Measured on ZnS (hexagonal): hole mass 1.4 m_e (along c, heavy hole).", "Measured on ZnS (phase not stated): hole mass 0.59 m_e.", "Measured on ZnS (wurtzite, P63mc): hole mass 1.4 m_e (along c, top valence band (Γ9), approximate).", "Measured on ZnS (phase not stated): hole mass 0.57 m_e (average weighted mass).", "Measured on ZnS (α, P63mc): hole mass 0.5 m_e (in the basal plane).", "Measured on ZnS (P63mc): hole mass 1.4 m_e (along c, top)."], "ground_state": {"method": "r²SCAN", "program": "dft", "energy_above_hull_meV_per_atom": 0, "magnetic_order": "none"}, "notes_on_the_results": {"notes": ["Two bands meet at the valence top, to within 5 meV."]}, "run_times": {"this_property": ["r²SCAN single point with band energies, 8 runs (36 atoms, 36 k-points): from 21 s (bands at 16 k-points) to 1.9 min (bands at 160 k-points) on 16 vCPUs (AMD EPYC), summing to 9.2 min.", "BoltzTraP2, band interpolation and Boltzmann transport (36 atoms, 26 bands, 118 irreducible k-points): 18 s on 4 vCPUs (Intel Xeon).", "Together these used 2.5 vCPU-hours."]}}